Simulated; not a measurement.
{"formula": "La(SeO3)F", "space_group": "P2_1/c", "property": "electric field gradients and quadrupole couplings", "method": {"name": "r²SCAN", "program": "dft", "known_error": "In our tests on 74 crystals, 83 quadrupole couplings of various elements lay typically 10% from the measured ones, and within 25% four times in five, though small ones can be far off."}, "notes": ["The gradients are for atoms at rest. Vzz is the tensor's principal value of largest size. A coupling is the size of eQVzz/h, for the isotope's tabulated quadrupole moment Q (Stone, IAEA, INDC(NDS)-0833, 2021). A site's number counts its element's sites in the structure's order.", "The remaining notes are on the crystal's structure and ground state.", "A crystal with this formula and space group has been made, but this one began from another, predicted structure, and needn't have the same arrangement of atoms.", "The gap in r²SCAN is typically 20 to 30% too narrow, by our tests."], "structure": {"cell": {"a": 6.918, "b": 7.191, "c": 7.596, "beta": 102.03}, "sites": [["La", "4e", 0.1521, 0.129, 0.3181], ["Se", "4e", 0.3481, 0.6101, 0.2874], ["O", "4e", 0.1807, 0.0389, 0.6523], ["O", "4e", 0.1817, 0.7113, 0.7804], ["O", "4e", 0.4922, 0.6772, 0.1457], ["F", "4e", 0.1732, 0.1111, 0.0135]], "relaxed_in": "r²SCAN", "starting_structure": "a guess, made by putting other elements into another crystal's structure, and relaxing or resizing it with learned potentials"}, "values": {"sites": {"La": {"Vzz_1e21_V_per_m2": -7.29, "asymmetry": 0.7, "Vzz_axis": "at 36° to its shortest bond (to F)", "isotope": "139La", "quadrupole_coupling_size_MHz": 36.3, "highest_NQR_line_MHz": 7.38}, "Se": {"Vzz_1e21_V_per_m2": -36.1, "asymmetry": 0.17}, "O1": {"Vzz_1e21_V_per_m2": 13.0, "asymmetry": 0.07, "isotope": "17O", "quadrupole_coupling_size_MHz": 8.04, "highest_NQR_line_MHz": 2.41}, "O2": {"Vzz_1e21_V_per_m2": 13.4, "asymmetry": 0.24, "isotope": "17O", "quadrupole_coupling_size_MHz": 8.28, "highest_NQR_line_MHz": 2.45}, "O3": {"Vzz_1e21_V_per_m2": 13.0, "asymmetry": 0.22, "isotope": "17O", "quadrupole_coupling_size_MHz": 8.03, "highest_NQR_line_MHz": 2.39}, "F": {"Vzz_1e21_V_per_m2": 2.02, "asymmetry": 0.39}}}, "ground_state": {"method": "r²SCAN", "program": "dft", "energy_above_hull_meV_per_atom": 22, "magnetic_order": "none"}, "notes_on_the_results": {"notes": ["The remaining notes are on the crystal's structure and ground state.", "Another structure of this formula, one from the Materials Project in space group P2_1/c too but with its atoms arranged differently, lies 18 meV per atom below the crystal."]}, "run_times": {"this_property": ["r²SCAN single point with electric field gradients (24 atoms, 120 k-points): 31 s on 16 vCPUs (Intel Xeon)."]}}